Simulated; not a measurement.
{"formula": "PrZn2Al2", "space_group": "I4/mmm", "property": "optical response and colour of a metal", "method": {"name": "r²SCAN", "program": "our DFT code", "known_error": "In our tests on 21 metals, its reflectance near 633 nm missed the measured one by 4 percentage points in the median, but by 19 to 28 in copper, TiN and AuAl₂, and in an earlier test by 38 in VN."}, "notes": ["The spectrum is that of independent particles, without local fields or spin–orbit coupling. The free electrons' damping isn't calculated, but taken as 0.1 eV. The transitions between bands are smeared by 0.1 eV, and their lifetimes, which would smooth peaks and dips, are left out.", "A reflectance is a flat surface's at normal incidence, and the colour is that of its mirror reflection in daylight. They and ε are means over polarisations. The film is free-standing and has that mean ε, and the sunlight is AM1.5G. The sphere is far smaller than the wavelength, and a value for a range is a mean over photon energy. The dip is the lowest clear local minimum from 390 to 750 nm, and its place is only rough.", "The 4f electrons of Pr are held in the core, so every transition from or to them is missing.", "The lowest plasmon is taken as the first energy at which ε₁ rises through zero with an ε₂ under 2, or under 5 if that zero is sharp. The strongest peak of energy loss can lie far higher. Over 8 eV ε₁ often grazes zero, so the plasmon can be many eV wide, and another zero could have counted. Its energy hasn't been tested against measurement.", "The remaining notes are on the crystal's structure and ground state.", "Pr is calculated as trivalent, with its 4f electrons held in the core, so their moment and levels are left out. Its PAW file is pslibrary's, regenerated with an added f projector that was set by agreement with VASP."], "values": {"unscreened_plasma_energy_of_free_electrons_eV": 4.89, "least_unscreened_plasma_energy_over_polarisations_eV": 3.83, "polarisation_of_plasmon_and_onset": "across c", "lowest_plasmon_eV": 13.6, "interband_onset_eV": null, "reflectance_percent": {"450 nm": 60, "550 nm": 55, "633 nm": 57, "650 nm": 57}, "permittivity_at_633_nm": {"ε1": 0.46, "ε2": 24}, "dip_in_reflectance": {"wavelength_nm": 530, "reflectance_percent": 55}, "interband_ε2": {"0.5 eV": 36, "0.75 eV": 30, "1 eV": 27, "1.25 eV": 32, "1.5 eV": 28, "2 eV": 23, "3 eV": 17, "5 eV": 7.5}, "colour_CIELAB": {"L*": 79, "a*": 2, "b*": -3, "C*": 4}, "sunlight_absorbed_by_an_opaque_piece_percent": 40, "daylight_through_a_10_nm_film_percent": 19, "width_of_hyperbolic_range_eV": 0.0, "absorption_of_a_small_sphere_in_water_um2_per_um3": {"400 to 700 nm": 12, "700 to 1350 nm": 4.8}, "mean_interband_ε2_from_800_to_2500_nm": 31}, "structure": {"cell": {"a": 4.201, "c": 10.891}, "sites": [["Pr", "2a", 0, 0, 0], ["Zn", "4e", 0, 0, 0.3878], ["Al", "4d", 0, 0.5, 0.25]], "relaxed_in": "r²SCAN", "starting_structure": "a measured one from the Crystallography Open Database"}, "ground_state": {"method": "r²SCAN", "program": "our DFT code", "energy_above_hull_meV_per_atom": 0, "magnetic_order_without_4f_moments": "none"}, "notes_on_the_results": {"notes": ["The free electrons' plasma energy is 4.89 eV (5.3 across c and 3.8 along c). The plasmon is given for light polarised across c, where the crystal conducts best. That polarisation's ε₁ first rises through zero at 0.98 eV, but with an ε₂ of 27 that is too damped to count as a plasmon. The lowest zero that is sharp, or has little loss, is the plasmon at 13.60 eV.", "Up to 8 eV, the mean ε₂ of the transitions between bands has local peaks of 37 at 0.6 eV and 32 at 1.2 eV. For light polarised across c, the ε₂ of the transitions between bands is already over 1 at 0.3 eV, the lowest energy that is looked at, so no onset is given. A clear window, in which it stays under 1 just above the plasmon, is looked for only where the plasmon lies under 5 eV.", "At 633 nm, by axis, ε is 1.3 + 26i across c and −1.2 + 22i along c.", "The absorption of a small sphere of it in water has no strong, clear peak between 0.5 and 5 eV, but rises to 59 μm² per μm³ by 5 eV. The sphere's plasmon needs ε₁ near −3.5 and a small ε₂.", "From 1.34 eV to 2.15 eV, ε₁ is negative for one polarisation and positive for another, and that is the widest of several such stretches. But to count as hyperbolic it has to be larger in size than ε₂ in both, and no such range is 0.05 eV wide. Within that stretch it comes nearest at 1.61 eV, where ε is 2.3 + 25i across c and −2.2 + 27i along c."]}, "run_times": {"this_property": ["Our DFT code, r²SCAN single point with independent-particle optics (5 atoms, 600 k-points, 34 empty bands): 2.0 min on 4 vCPUs (AMD EPYC)."]}}